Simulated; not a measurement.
{"formula": "SiAs", "space_group": "C2/m", "property": "electric field gradients and quadrupole couplings", "method": {"name": "r²SCAN+rVV10", "program": "dft", "known_error": "In our tests on 74 crystals, 83 quadrupole couplings of various elements lay typically 10% from the measured ones, and within 25% four times in five, though small ones can be far off."}, "notes": ["The gradients are for atoms at rest. Vzz is the tensor's principal value of largest size. A coupling is the size of eQVzz/h, for the isotope's tabulated quadrupole moment Q (Stone, IAEA, INDC(NDS)-0833, 2021). A site's number counts its element's sites in the structure's order.", "The remaining notes are on the crystal's structure and ground state.", "The gap in r²SCAN+rVV10 is typically 20 to 30% too narrow, by our tests."], "values": {"sites": {"Si1": {"Vzz_1e21_V_per_m2": -2.42, "asymmetry": 0.08}, "Si2": {"Vzz_1e21_V_per_m2": -2.11, "asymmetry": 0.01}, "Si3": {"Vzz_1e21_V_per_m2": -2.07, "asymmetry": 0.03}, "As1": {"Vzz_1e21_V_per_m2": -9.12, "asymmetry": 0.21, "Vzz_axis": "along a", "isotope": "75As", "quadrupole_coupling_size_MHz": 68.6, "highest_NQR_line_MHz": 34.6}, "As2": {"Vzz_1e21_V_per_m2": -9.81, "asymmetry": 0.07, "Vzz_axis": "at 59° to its shortest bond (to Si)", "isotope": "75As", "quadrupole_coupling_size_MHz": 73.8, "highest_NQR_line_MHz": 36.9}, "As3": {"Vzz_1e21_V_per_m2": -8.14, "asymmetry": 0.16, "Vzz_axis": "at 51° to its shortest bond (to Si)", "isotope": "75As", "quadrupole_coupling_size_MHz": 61.2, "highest_NQR_line_MHz": 30.7}}}, "structure": {"cell": {"a": 16.239, "b": 3.67, "c": 9.635, "beta": 107.09}, "sites": [["Si", "4i", 0.0665, 0, 0.0901], ["Si", "4i", 0.2629, 0, 0.7063], ["Si", "4i", 0.368, 0, 0.5854], ["As", "4i", 0.0384, 0, 0.3218], ["As", "4i", 0.3342, 0, 0.3284], ["As", "4i", 0.3496, 0, 0.9523]], "relaxed_in": "r²SCAN+rVV10", "starting_structure": "a calculated one from the Open Quantum Materials Database"}, "ground_state": {"method": "r²SCAN+rVV10", "program": "dft", "energy_above_hull_meV_per_atom": 0, "magnetic_order": "none"}, "notes_on_the_results": {"notes": ["By Löwdin's projections, As1's p orbital along the axis of Vzz holds 1.34 electrons, and the two across it 1.08 each on average; As2's p orbital along the axis of Vzz holds 1.33 electrons, and the two across it 1.06 each on average; As3's p orbital along the axis of Vzz holds 1.32 electrons, and the two across it 1.08 each on average. These counts move charge from anions to cations, so they compare only between sites with like neighbours, and to about 0.03 electron. They can explain a change of tens of percent in a gradient, but no smaller one."]}, "run_times": {"this_property": ["r²SCAN+rVV10 single point with electric field gradients (12 atoms, 144 k-points): 11 s on 16 vCPUs (Intel Xeon).", "r²SCAN+rVV10 single point (12 atoms, 144 k-points): 5 s on 16 vCPUs (AMD EPYC).", "Together these used 4.3 vCPU-minutes."]}}